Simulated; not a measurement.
{"formula": "IrSb3", "space_group": "Im-3", "property": "sound speeds, the Debye temperature, and rough estimates of the thermal conductivity", "method": {"name": "Christoffel's equation for sound, starting from the crystal as relaxed in PBE+D3", "program": "dft", "run_in": "PBE+D3", "by_quantity": ["Debye temperature, longitudinal speed of sound, transverse speed of sound: PBE+D3, from the elastic constants"], "in_general": "The elastic constants, from strained cells in the ground state's own method, give the speeds and the Debye temperature. Cahill's model gives the conductivity of a glass, and Slack's formula a rough one for the crystal, with no scattering calculated and the anharmonicity guessed from Poisson's ratio. In our test on 51 measured crystals, with r²SCAN's elastic constants, Slack's was typically off by a factor of 2.6, either way. The ground state's own program gives the stresses. Our own scripts fit the elastic constants to them, and apply the published formulas."}, "values": {"longitudinal_sound_speed_of_a_polycrystal_in_km/s": 4.55, "shear_sound_speed_of_a_polycrystal_in_km/s": 2.61, "Debye_mean_of_the_sound_speeds_in_km/s": 2.89, "highest_sound_speed_in_any_direction_in_km/s": 4.79, "lowest_sound_speed_in_any_direction_in_km/s": 2.43, "acoustic_impedance_of_a_polycrystal_in_MRayl": 42.0, "Debye_temperature_from_the_elastic_constants_in_K": 294, "least_lattice_thermal_conductivity_at_300_K_by_Cahill's_model_in_W/(m_K)": 0.6, "lattice_thermal_conductivity_at_300_K_by_Slack's_formula_in_W/(m_K)": 7.5}, "structure": {"cell": {"a": 9.293}, "sites": [["Ir", "8c", 0.25, 0.25, 0.25], ["Sb", "24g", 0, 0.1535, 0.3403]], "relaxed_in": "PBE+D3", "starting_structure": "a measured one from the Crystallography Open Database"}, "notes_on_the_results": {"notes": ["Sound, from the elastic constants by the DFT code's PBE+D3: in a polycrystal 4.55 km/s lengthwise and 2.61 in shear, from a bulk modulus of 108 GPa, a shear modulus of 62.9 GPa and a density of 9.23 g/cm³. Its acoustic impedance is 42.0 MRayl.", "The three waves' speeds in km/s are 4.79, 2.43 and 2.43 along a. Over all directions they range from 2.43 to 4.79.", "Debye temperature: 294 K, from a mean speed of 2.89 km/s, which is over the single crystal's directions and weights the slowest waves most.", "Cahill's model gives 0.60 W/(m K) at 300 K for the conductivity that its lattice would have as a glass, which is roughly the least that it could have.", "Slack's formula gives 7.5 W/(m K) at 300 K, for 16 atoms in the primitive cell and a Grüneisen parameter of 1.52, which is only guessed from Poisson's ratio, 0.26. No scattering of phonons was calculated."]}, "run_times": {"this_calculation": ["PBE+D3 relaxation in a fixed cell for the elastic constants, 2 runs (16 atoms, 9×9×9 k-mesh, 5 steps): 2.0 to 2.1 min each on 16 vCPUs (AMD EPYC)."]}}